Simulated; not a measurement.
{"material": "amorphous B₆₃H₁₈N₁₂C₇ at 1.759 g/cm³", "nominal_atomic_percent": {"B": 63.0, "C": 7.0, "H": 18.0, "N": 12.0}, "how_its_cells_were_made": "Learned potentials (NEPs) cooled 6 melts of about 115 atoms (starting temperature 2700 to 3200 K) at 5.9 to 23 K/ps, at the stated density. Of several coolings of each, the amorphous one of lowest energy was annealed by the learned potential PET-MAD. The amorphous ones were 5 from NEP89. VASP, in r²SCAN+rVV10 without spin, then relaxed each glass's atoms at 0 K. Springs hindered gas molecules from forming while it was hot. The density is an input. So fast a quench leaves far more dangling bonds than a real film has, and the composition may really crystallise or unmix.", "remarks": ["Some of these results are doubtful; see the notes after them."], "cell": "Number 4 of 4. One cell's values scatter about the glass's.", "atoms_in_the_cell": {"B": 72, "C": 8, "H": 20, "N": 14}, "structure": {"method": "A learned potential's quench, last relaxed in r²SCAN+rVV10 by our DFT code.", "cubic_cell_side_angstrom": 10.098, "positions_angstrom": {"B": [[1.06, 9.14, 4.17], [9.87, 9.64, 6.73], [1.25, 4.53, 9.68], [2.85, 7.03, 3.58], [1.25, 3.41, 7.0], [6.62, 9.39, 5.82], [1.79, 3.39, 5.4], [1.13, 8.24, 8.75], [6.33, 2.3, 10.08], [1.28, 4.93, 2.95], [8.57, 5.77, 0.05], [8.42, 0.1, 7.48], [3.63, 8.37, 8.56], [3.28, 4.64, 3.18], [1.72, 8.78, 0.24], [6.39, 7.21, 0.13], [2.72, 8.71, 3.71], [8.1, 5.06, 7.1], [0.58, 8.49, 5.76], [9.21, 9.92, 9.86], [0.94, 7.17, 0.05], [0.61, 4.68, 8.01], [0.1, 3.44, 5.67], [2.04, 7.61, 6.39], [9.53, 1.15, 6.45], [8.68, 2.41, 5.62], [0.9, 3.09, 4.12], [7.6, 3.37, 6.82], [9.02, 8.76, 1.18], [4.7, 6.07, 1.48], [9.88, 5.33, 6.47], [3.69, 2.18, 3.42], [0.92, 1.65, 9.22], [0.39, 9.72, 1.08], [4.58, 8.68, 0.87], [1.28, 7.82, 3.02], [9.44, 4.37, 9.4], [9.66, 9.02, 8.43], [4.88, 3.52, 1.64], [0.66, 6.66, 5.67], [2.24, 9.07, 5.43], [2.24, 1.94, 4.35], [2.31, 4.77, 4.56], [2.05, 2.27, 8.05], [6.36, 4.75, 0.09], [8.26, 1.06, 9.15], [1.22, 6.32, 3.98], [5.22, 1.04, 1.82], [9.37, 2.53, 9.04], [0.76, 10.0, 9.46], [4.7, 8.16, 6.32], [2.45, 6.33, 5.21], [3.42, 7.79, 5.22], [2.16, 0.58, 5.19], [6.3, 8.75, 8.11], [8.68, 4.21, 5.65], [6.43, 9.89, 0.12], [8.54, 1.98, 7.6], [9.37, 7.16, 0.55], [1.15, 0.71, 3.54], [0.34, 3.14, 0.21], [9.41, 5.74, 8.09], [0.03, 7.63, 4.3], [7.92, 3.62, 8.5], [0.61, 8.06, 1.49], [2.23, 4.06, 8.3], [8.51, 8.38, 9.63], [9.7, 7.26, 8.91], [0.31, 2.09, 7.64], [2.27, 5.69, 1.72], [2.02, 2.93, 9.7], [5.24, 0.48, 4.34]], "C": [[3.35, 8.98, 10.08], [10.09, 2.97, 1.74], [1.64, 5.8, 0.38], [6.48, 6.42, 3.89], [0.4, 0.71, 2.23], [0.51, 3.66, 2.79], [2.37, 7.74, 7.91], [9.56, 1.67, 1.86]], "H": [[8.73, 1.38, 1.23], [8.25, 4.57, 4.6], [7.99, 2.07, 4.71], [8.2, 8.97, 2.02], [5.97, 7.33, 3.58], [6.43, 3.24, 6.58], [3.4, 10.07, 9.9], [3.24, 4.64, 8.04], [5.76, 5.65, 4.19], [9.0, 7.58, 3.94], [2.92, 2.73, 0.36], [7.13, 6.62, 4.75], [7.11, 6.06, 3.08], [3.34, 9.47, 3.06], [7.18, 5.81, 6.94], [4.56, 0.45, 5.33], [2.55, 6.71, 8.29], [2.92, 1.57, 7.65], [7.34, 0.01, 3.92], [5.83, 8.3, 5.7]], "N": [[3.95, 3.46, 2.75], [7.1, 5.98, 10.03], [5.49, 9.83, 1.19], [3.54, 6.01, 2.48], [6.87, 1.03, 9.68], [4.9, 8.38, 7.73], [5.43, 2.29, 1.12], [4.73, 1.15, 3.19], [6.88, 8.5, 9.51], [5.19, 7.31, 0.92], [6.8, 3.55, 9.52], [5.24, 4.79, 1.05], [7.13, 9.43, 7.12], [6.55, 10.01, 4.55]]}}, "density": {"method": "It's an input.", "g_per_cm3": 1.76}, "pressure": {"method": "The static pressure at that density, in r²SCAN+rVV10 by our DFT code.", "known_error": "It was within 1.5 GPa of VASP's in 19 films. It depends on the quench, and isn't a prediction of a deposited film's stress.", "gpa": -2.3}, "thermal_conductivity": {"method": "Calculated by the harmonic theory of Allen and Feldman, in r²SCAN+rVV10 without spin, by our plane-wave PAW DFT code. That relaxed the cell's atoms again at its volume, to 0.003 eV/Å, and found its force constants by perturbation theory, at 500 eV and the k-point (¼, ¼, ¼). They were interpolated to 4×4×4 wavevectors. The long-ranged forces of the Born charges are left out in this cell, and the levels there are smeared by 0.05 eV. A mode's diffusivity sums its couplings to the others by the heat flux, and we gave that sum's delta function a Gaussian's standard deviation of 2.1 meV, which is four spacings of the lower half of the modes. The modes have Bose–Einstein statistics, and the structure is frozen at every temperature. Anharmonicity, the long free paths of sound waves, any electrons' heat and a film's interfaces are left out.", "known_error": "It failed its check, and can read far too low. For 17 films of silicon nitride, silicon and carbon at room temperature, it gave a median 0.7 of the measured value, and 0.4 to 1.0 for eight in ten. It told them apart no better than one constant does. Hydrogenated silicon came out at a third of the measured value, and a bulk diamond-like carbon at under a tenth. Three carbon films read 0.8 to 1.5 at room temperature, and 0.4 to 0.9 at 100 K.", "cautions": ["Some of these results are doubtful; see the notes after them."], "at_300_k_w_per_m_k": 1.06, "along_x_y_and_z_at_300_k_w_per_m_k": [0.781, 1.42, 0.976], "by_temperature_w_per_m_k": {"100 K": 0.356, "150 K": 0.574, "200 K": 0.767, "250 K": 0.929, "300 K": 1.06, "400 K": 1.24, "500 K": 1.36, "600 K": 1.43}, "notes_on_the_results": {"cautions": ["In this cell, halving or doubling the Gaussian changes the value at 100 K by 18%.", "Its response to a field was very uneven, or off by over 10% by the program's estimate, so it was run again without the field."]}}, "notes_on_the_results": {"remarks": ["1 of the 6 melts ended with crystallites or stacked layers, and is left out.", "One melt gave no relaxation. The relaxation stalled.", "The cells together hold free molecules, which a real film might lose: 1 CH4."]}, "run_times": ["r²SCAN+rVV10 relaxation, perturbation theory with a field and Allen–Feldman sums in our DFT code (114 atoms): 550 s on 16 vCPUs (AMD EPYC).", "r²SCAN+rVV10 relaxation, perturbation theory and Allen–Feldman sums in our DFT code (114 atoms): 450 s on 16 vCPUs (AMD EPYC)."]}